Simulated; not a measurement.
{"formula": "LiCdP", "space_group": "F-43m", "property": "relaxed structure and ground state", "method": {"name": "rVV10", "program": "VASP 6.6.1", "in_general": "The crystal is relaxed with density functional theory in VASP, a plane-wave PAW code, using rVV10, a nonlocal van der Waals functional, with spin. DFT starts from a learned potential's guess (PET-MAD or PET-OMat) where that lies near the starting structure, and from the starting structure too where the guess goes far. A few collinear magnetic orders are tried wherever a moment survives, and the relaxation keeps the starting symmetry unless such an order lowers it. All this is at 0 K, for perfectly ordered crystals, without zero-point energy, spin–orbit coupling or a Hubbard U. VASP gives the energies, forces and stresses, and our own optimiser moves the atoms and the cell, with the stress corrected for the finite cutoff."}, "structure": {"cell": {"a": 6.157}, "sites": [["Li", "4a", 0, 0, 0], ["Cd", "4b", 0.5, 0.5, 0.5], ["P", "4c", 0.25, 0.25, 0.25]], "relaxed_in": "rVV10", "starting_structure": "a calculated one from the Open Quantum Materials Database", "before_relaxation": {"space_group": "F-43m", "cell": {"a": 6.094}, "sites": [["Li", "4a", 0, 0, 0], ["Cd", "4b", 0.5, 0.5, 0.5], ["P", "4c", 0.25, 0.25, 0.25]]}}, "values": {"volume_Å3_per_atom": 19.45, "density_g_per_cm3": 4.28, "formation_energy_eV_per_atom": -0.475, "band_gap_eV": 0.41, "least_direct_gap_eV": 0.41, "magnetic_order": "none"}, "notes_on_the_results": {"notes": ["Relaxed LiCdP: space group F-43m, 3 atoms in the primitive cell, 19.45 Å³ per atom, 4.28 g/cm³", "Neighbours: Li has 4 P at 2.67 Å and 6 Cd at 3.08 Å [LiP₄ tetrahedron]. Cd has 4 P at 2.67 Å and 6 Li at 3.08 Å [CdP₄ tetrahedron]. P has 4 Li at 2.67 Å and 4 Cd at 2.67 Å [PLi₄Cd₄ cube].", "Formation energy: −0.475 eV per atom, from bcc Li (space group Im-3m), hcp Cd (space group P6_3/mmc) and black P (space group Cmce; measured enthalpies usually start from red P or else from white P, which lies higher).", "Magnetism: no moments survive from a start with parallel spins.", "Band gap (rVV10): 0.41 eV, direct, at Γ."]}, "run_times": {"this_calculation": ["The learned potential PET-MAD, first guess at the structure, which DFT may not use (3 atoms): 7 s on 4 vCPUs (AMD EPYC).", "VASP, rVV10 single point, 3 runs (3 atoms): from 11 s (8×8×8 k-mesh) to 19 s (5×5×5 k-mesh, spin-polarised, light settings) on 16 vCPUs (Intel Xeon), summing to 42 s.", "The learned potential PET-OMat, finite-difference Hessian to precondition DFT's relaxation (3 atoms): 9 s on 4 vCPUs (Intel Xeon).", "VASP, rVV10 relaxation (3 atoms, 6×6×6 k-mesh, 3 steps): 30 s on 16 vCPUs (Intel Xeon).", "VASP, rVV10 single point with band energies (3 atoms, 7×7×7 k-mesh, bands at 74 k-points): 22 s on 16 vCPUs (Intel Xeon).", "Together these used 26 vCPU-minutes."]}}